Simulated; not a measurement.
{"formula": "MgRh2Sn", "space_group": "P4/mmm", "property": "Mössbauer parameters", "of": {"nucleus": "119Sn"}, "method": {"name": "r²SCAN", "program": "dft", "known_error": "In our tests its isomer shifts missed 27 measured ones by 0.12 mm/s on average, and its splittings were typically a quarter off, and too large for tin(II)."}, "notes": ["The parameters are for atoms at rest. Velocities are for the γ ray of 23.87 keV. The splitting has the sign of eQVzz, for the excited level's tabulated quadrupole moment Q of −132 mb (Stone, IAEA, INDC(NDS)-0833, 2021).", "The isomer shift is against CaSnO₃ or SnO₂, from the density at the nucleus by a straight line that is fitted to the measured shifts of 27 sites. How well it ranks similar crystals hasn't been tested.", "Spin–orbit coupling is left out, which can move the gradients at and beside Sn. In our tests it moved some heavy elements' by next to nothing, and Bi's in Bi₂Se₃ by over half."], "structure": {"cell": {"a": 4.354, "c": 3.285}, "sites": [["Mg", "1a", 0, 0, 0], ["Rh", "2e", 0, 0.5, 0.5], ["Sn", "1c", 0.5, 0.5, 0]], "relaxed_in": "r²SCAN", "starting_structure": "a calculated one from the Open Quantum Materials Database"}, "values": {"sites": {"Sn": {"isomer_shift_mm_per_s": 1.27, "quadrupole_splitting_mm_per_s": -0.38, "Vzz_1e21_V_per_m2": 4.64, "asymmetry": 0, "Vzz_axis": "along c"}}}, "ground_state": {"method": "r²SCAN", "program": "dft", "energy_above_hull_meV_per_atom": 32, "magnetic_order": "none"}, "notes_on_the_results": {"notes": ["By Löwdin's projections, Sn's valence shell holds 1.31 s and 2.93 p electrons, of which the p orbital along the axis of Vzz holds 0.88 electrons, and the two across it 1.03 each on average. These counts move charge from anions to cations, so they compare only between sites with like neighbours, and to about 0.03 electron. In our tests an imbalance of under 0.2 electron followed the gradient poorly. In a few test crystals an s electron was worth about +3.6 mm/s of shift, and a p electron −0.4.", "The remaining notes are on the crystal's structure and ground state.", "The crystal lies 32 meV per atom above another structure of this formula, one from the Materials Project in space group Fm-3m."]}, "run_times": {"this_property": ["r²SCAN single point with electric field gradients (4 atoms, 15,552 k-points): 11 s on 16 vCPUs (AMD EPYC).", "r²SCAN single point with electric field gradients (4 atoms, 6,084 k-points): 37 s on 4 vCPUs (Intel Xeon).", "r²SCAN single point (4 atoms, 3,380 k-points): 28 s on 4 vCPUs (Intel Xeon).", "Together these used 7.3 vCPU-minutes."]}}